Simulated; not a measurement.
{"formula": "Ca6RuO8", "space_group": "Fm-3m", "property": "surface energy and band edges", "of": {"face": "(3 1 1)", "terminations": ["2 O, with CaRu (out of Ca3Ru) at 0.62 Å, 2 O at 1.24 Å and O at 1.58 Å beneath it as cut", "O, with 2 Ca (out of Ca3Ru) at 0.71 Å and O at 1.42 Å beneath it as cut"]}, "method": {"name": "r²SCAN on a slab", "program": "dft"}, "notes": ["Those differ slightly, which adds to the error of any difference between the runs, and can by itself fail a check.", "The cut isn't flat, but goes round some atoms.", "The cut breaks 20.4 Ca–O (2.35 to 2.39 Å) and 1.4 Ru–O (2.09 Å) bonds per nm², for the two new faces together.", "The slab's two sides differ, so its energy and stress are their means, and any pair of numbers is in the order of the terminations.", "The slab is bare and stoichiometric. A learned potential (PET-OMat) chose its cut and starting positions, from which r²SCAN relaxed it, with its middle held.", "The remaining notes are on the crystal's structure and ground state.", "r²SCAN can choose the wrong magnetic order, or give one to a crystal that really has none."], "caution": "Some of these results are doubtful; see the notes after them.", "structure": {"cell": {"a": 9.431}, "sites": [["Ca", "24d", 0, 0.25, 0.25], ["Ru", "4a", 0, 0, 0], ["O", "8c", 0.25, 0.25, 0.25], ["O", "24e", 0.2183, 0, 0]], "relaxed_in": "r²SCAN", "starting_structure": "a calculated one, made by putting other elements into a structure from the Materials Project or the Crystallography Open Database and relaxing it with the learned potential PET-OMat", "slab": {"atoms": 180, "thickness_A": 17.1, "surface_cell": {"a": 11.52, "b": 13.32, "gamma": 106.4}}}, "values": {"mean_surface_energy_J_per_m2": null, "ionisation_energy_eV": null, "electron_affinity_eV": null}, "ground_state": {"method": "r²SCAN", "program": "dft", "energy_above_hull_meV_per_atom": 10, "magnetic_order": "antiferromagnetic"}, "notes_on_the_results": {"notes": ["The slab, or the cell that it's set against, may not have kept the crystal's state of spins and orbitals. So its figures are unreliable, and none is given as a value.", "The remaining notes are on the crystal's structure and ground state.", "In its magnetic order, a distortion strains the crystal by up to 0.5% and shifts atoms by up to 0.05 Å, which is averaged out in the structure that is given.", "Without a U, the gap in r²SCAN of a compound with moments on an open d shell can be several times too narrow.", "The ground state leaves out spin–orbit coupling, which is strong on Ru, and can change or remove the moments, and with them the order and any gap."], "on_the_method": {"known_error": "None applies, since it gives no value."}}, "run_times": {"this_property": ["The learned potential PET-OMat, first guess at the structure, which DFT may not use (30 atoms): 10 s on 4 vCPUs (AMD EPYC).", "The learned potential PET-OMat, screening and relaxations of candidate slabs, 5 runs: from 10 s (at most 96 atoms) to 3.0 min (at most 96 atoms, 5 faces) on 16 vCPUs, summing to 8.3 min.", "r²SCAN single point, 5 runs (spin-polarised, cell with vacuum): from 2.1 min (60 atoms, 9 k-points) to 39 min (90 atoms, 81 k-points) on 16 vCPUs (AMD EPYC), summing to 84 min.", "r²SCAN single point, 11 runs (spin-polarised): from 14 s (30 atoms, 100 k-points) to 11 min (150 atoms, 9 k-points, cell with vacuum) on 16 vCPUs (AMD EPYC), summing to 36 min.", "r²SCAN single point, 7 runs (spin-polarised, cell with vacuum): from 7.1 min (120 atoms, 25 k-points) to 75 min (180 atoms, 25 k-points) on 32 vCPUs, summing to 3.0 h.", "r²SCAN relaxation in a fixed cell, 3 runs (spin-polarised, cell with vacuum): from 19 min (60 atoms, 16 k-points, 6 steps) to 51 min (90 atoms, 36 k-points, 4 steps) on 16 vCPUs (AMD EPYC), summing to 95 min.", "r²SCAN relaxation in a fixed cell (180 atoms, 12 k-points, spin-polarised, cell with vacuum, 8 steps): 8.3 h on 32 vCPUs (AMD EPYC).", "HSE06 single point with band energies (30 atoms, 3×3×3 k-mesh, bands at 3 k-points, spin-polarised): 69 s on 16 vCPUs (AMD EPYC).", "r²SCAN single point with band energies (30 atoms, 3×3×3 k-mesh, bands at 1 k-point, spin-polarised): 21 s on 4 vCPUs (AMD EPYC).", "r²SCAN single point with band energies (180 atoms, 25 k-points, bands at 14 k-points, spin-polarised, cell with vacuum): 99 min on 32 vCPUs (Intel Xeon).", "r²SCAN single point with band energies, 2 runs (spin-polarised): 12 s (30 atoms, 75 k-points, bands at 1 k-point) and 13 min (150 atoms, 9 k-points, bands at 10 k-points, cell with vacuum) on 16 vCPUs (AMD EPYC).", "HSE06 single point (60 atoms, 9 k-points, spin-polarised, cell with vacuum): 5.1 h on 16 vCPUs (AMD EPYC).", "r²SCAN relaxation in a fixed cell, 3 runs (spin-polarised, cell with vacuum): from 4.2 min (120 atoms, 4 k-points, 7 steps) to 11 min (150 atoms, 9 k-points, 6 steps) on 16 vCPUs (AMD EPYC), summing to 21 min.", "r²SCAN relaxation in a fixed cell (120 atoms, 12 k-points, spin-polarised, cell with vacuum, 6 steps): 11 min on 32 vCPUs (AMD EPYC).", "HSE06 single point, out of memory (120 atoms, 4 k-points, spin-polarised, cell with vacuum): 23 s on 16 vCPUs (AMD EPYC).", "HSE06 single point, unfinished (90 atoms, 4 k-points, spin-polarised, cell with vacuum): 6.3 h on 32 vCPUs (AMD EPYC).", "Together these used 769 vCPU-hours.", "These runs were for 4 cuts of its faces together."]}}